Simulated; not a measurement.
{"formula": "Co2Ge", "space_group": "P6_3/mmc", "property": "phonon spectrum", "method": {"name": "harmonic phonons by finite displacements in r²SCAN", "program": "Our DFT code for the forces and phonopy 4.13 for the interpolation, with our own scripts for the force constants and sums", "known_error": "In our tests of r²SCAN, 11 of 136 crystals with a measured structure had an imaginary mode, and in 7 crystals whose lowest mode was at 20i to 73i cm⁻¹, VASP's lay within 9 cm⁻¹ of it."}, "notes": ["The force constants are from frozen waves at 6 distinct wavevectors, on a superlattice that is at least 8 Å across.", "Its magnetic state has less symmetry than its space group, as has any distortion that comes with it, which can split modes, and where it makes two kinds of one named point, the softer is listed.", "The electrons are smeared by 0.15 eV, which weakens any anomaly that comes from the Fermi surface.", "The zone's boundary is listed only where a wave doubles the cell.", "The k-points can move a metal's low modes far: in our tests a denser mesh raised one by half in one metal, and made a large imaginary one real in another.", "The dispersion's lines are in the reciprocal axes of the conventional cell, and run from Γ up to the wave that doubles the primitive cell. A point with * is interpolated, which is least sure for the lowest branches, and can make a real mode imaginary. On a superlattice under 10 Å across, a low mode with * can be off by half or more, as one was in our test of HfVGe. The moments make some equivalent directions unlike. Each line is only one of those, and its indices don't say which.", "A negative frequency is an imaginary one.", "The remaining notes are on the crystal's structure and ground state.", "A real form can lie above another if it is made at high pressure or temperature. DFT can also misrank two forms, as r²SCAN puts rutile above anatase, and hcp Co above bcc.", "r²SCAN puts the magnetic metals Cr, Fe and Co too low in energy beside many of their compounds, so one that has been made can seem unstable, most of all where that element is among its competing phases.", "r²SCAN can give a metal moments that are too large, or that the real one lacks, and can choose the wrong order."], "caution": "Some of these results are doubtful; see the notes after them.", "structure": {"cell": {"a": 4.034, "c": 4.901}, "sites": [["Co", "2a", 0, 0, 0], ["Co", "2c", "1/3", "2/3", 0.25], ["Ge", "2d", "1/3", "2/3", 0.75]], "relaxed_in": "r²SCAN", "starting_structure": "a calculated one from the Materials Project"}, "values": {"has_imaginary_modes": true, "most_imaginary_frequency_cm-1": -71, "most_imaginary_at": "M", "highest_frequency_cm-1": 319, "optical_frequencies_at_gamma_cm-1": [63, 79, 112, 131, 173, 184, 189, 199, 202, 242, 262, 275, 283, 298, 300], "frequencies_at_zone_boundary_cm-1": {"M": [-71, 69, 76, 114, 129, 148, 155, 165, 183, 185, 194, 211, 232, 250, 259, 279, 288, 319], "A": [48, 48, 61, 61, 134, 134, 178, 178, 183, 183, 190, 190, 229, 229, 280, 280, 299, 299], "L": [71, 71, 114, 114, 161, 161, 168, 168, 179, 179, 201, 201, 230, 230, 276, 276, 295, 295]}, "dispersion_cm-1": {"(ζ, 0, 0)": {"ζ = 0": [0, 0, 0, 63, 79, 112, 131, 173, 184, 189, 199, 202, 242, 262, 275, 283, 298, 300], "ζ = 1/8*": [18, 31, 52, 61, 94, 111, 131, 171, 184, 188, 196, 200, 246, 260, 272, 283, 297, 303], "ζ = 1/4*": [-33, 49, 61, 99, 116, 131, 136, 166, 181, 183, 184, 204, 252, 252, 270, 279, 294, 310], "ζ = 3/8*": [-62, 63, 76, 103, 130, 153, 158, 161, 174, 181, 185, 209, 238, 257, 263, 276, 291, 317], "ζ = 1/2": [-71, 69, 76, 114, 129, 148, 155, 165, 183, 185, 194, 211, 232, 250, 259, 279, 288, 319]}, "(ζ, ζ, 0)": {"ζ = 0": [0, 0, 0, 63, 79, 112, 131, 173, 184, 189, 199, 202, 242, 262, 275, 283, 298, 300], "ζ = 1/6*": [16, 54, 61, 90, 131, 136, 152, 164, 169, 171, 181, 210, 255, 255, 270, 283, 290, 309], "ζ = 1/4*": [-11, 60, 87, 103, 127, 130, 147, 157, 165, 190, 205, 225, 246, 254, 256, 277, 296, 309], "ζ = 1/3*": [-22, 56, 101, 103, 126, 129, 140, 159, 160, 205, 212, 239, 240, 245, 256, 264, 300, 309], "ζ = 1/2": [-71, 69, 76, 114, 129, 148, 155, 165, 183, 185, 194, 211, 232, 250, 259, 279, 288, 319]}, "(0, 0, ζ)": {"ζ = 0": [0, 0, 0, 63, 79, 112, 131, 173, 184, 189, 199, 202, 242, 262, 275, 283, 298, 300], "ζ = 1/8*": [10, 11, 51, 73, 77, 107, 138, 174, 186, 189, 197, 202, 238, 260, 276, 283, 298, 300], "ζ = 1/4*": [23, 26, 70, 93, 95, 98, 153, 176, 185, 188, 199, 199, 225, 255, 277, 282, 298, 300], "ζ = 3/8*": [35, 43, 60, 79, 115, 133, 161, 180, 183, 186, 195, 205, 212, 245, 279, 281, 299, 300], "ζ = 1/2": [48, 48, 61, 61, 134, 134, 178, 178, 183, 183, 190, 190, 229, 229, 280, 280, 299, 299]}}, "density_of_states": {"bin_width_cm-1": 20, "percent_of_modes": [0, 1, 3, 6, 6, 6, 4, 10, 13, 10, 7, 5, 6, 8, 6, 7], "percent_imaginary": 1.3}, "mean_frequency_cm-1": null, "zero_point_energy_meV_per_atom": null, "vibrational_entropy_J_per_K_mol_atoms": null, "isochoric_heat_capacity_J_per_K_mol_atoms": null}, "ground_state": {"method": "r²SCAN", "program": "our DFT code", "energy_above_hull_meV_per_atom": 138, "magnetic_order": "antiferromagnetic"}, "notes_on_the_results": {"notes": ["The imaginary modes weren't calculated again with more k-points, although too few can make one where the bands are steep.", "There are imaginary modes at 2 of the 6 wavevectors that were calculated. The lowest calculated mode is 71i cm⁻¹ at M. It has 73% of its kinetic energy on Co and 27% on Ge, and moves the atoms mostly along c. Co moves furthest. So in r²SCAN the crystal would distort at 0 K, but that functional can invent such a mode in a magnetic metal. In our test it gave a stable ferromagnet (hcp Co) a mode of about 250i cm⁻¹ in two codes, where PBEsol has a real one at 266 cm⁻¹.", "The sums over the modes don't count as values, since they need every mode to be real. With every imaginary mode, which is 1.3% of all, taken as a real one of the same size, the sums over the zone give a mean frequency of 183 cm⁻¹, a zero-point energy of 34.1 meV per atom, and at 298 K an entropy of 31.9 and a heat capacity of 23.2 J/(K·mol of atoms).", "The forces are those of its calculated antiferromagnetic order at 0 K.", "The remaining notes are on the crystal's structure and ground state.", "Another structure of this formula, one from the Materials Project in space group Pnma, lies 56 meV per atom below the crystal.", "In its magnetic order, a distortion strains the crystal by up to 1.3% and shifts atoms by up to 0.09 Å, which is averaged out in the structure that is given."]}, "run_times": {"this_property": ["Our DFT code, r²SCAN single point, 31 runs (spin-polarised): from 41 s (12 atoms, 720 k-points) to 8.6 min (24 atoms, 360 k-points) on 16 vCPUs (AMD EPYC), summing to 1.9 h.", "phonopy, phonon spectrum and thermal properties from given force constants (6 atoms): 2 s on 4 vCPUs (Intel Xeon).", "phonopy, phonon density of states from given force constants (6 atoms): 2 s on 4 vCPUs (Intel Xeon).", "phonopy, phonon dispersion from given force constants (6 atoms): 1 s on 4 vCPUs (Intel Xeon).", "Together these used 30 vCPU-hours."]}}